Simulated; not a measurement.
{"material": "amorphous As₂₆Ge₂₁Te₄₃Se₁₀", "family": "infrared chalcogenide glasses", "design": {"base": "Te", "second": "Ge", "second_percent": 21, "third": "As", "third_percent": 26, "fourth": "Se", "fourth_percent": 10}, "nominal_atomic_percent": {"As": 26.0, "Ge": 21.0, "Se": 10.0, "Te": 43.0}, "method": "One cell of this glass, which learned potentials quenched from the melt and DFT then relaxed. One cell's values scatter about the glass's. The melts were cooled under a load, which was chosen to bring six trial glasses near their measured densities. So fast a quench leaves more disorder than a real glass has, and the composition may really crystallise or unmix. VASP then calculated the cells in r²SCAN+rVV10 at one k-point, without spin. A cell counts as relaxed if no force is over 0.15 eV/Å. A learned potential proposes how the ions follow a strain or a field, and directions in which it slides are pinned. That can leave one cell's modulus a fifth too high. The moduli are Voigt's averages, an upper bound. Neighbours are counted within 0.4 Å of the sum of their covalent radii but not across four-membered rings, and their means are over the atoms. The mean bond length averages each kind of bond's median. The formation energy is from the elements' crystals and molecules, whose runs had their own cutoff and k-meshes, with no correction. The electrons' responses are plain r²SCAN's. The spectrum is of independent electrons on a finer mesh, with the empty bands raised by HSE06's shift. Tauc's line is fitted where α is 100,000 to 400,000 per cm. The index is at 1550 nm, from that spectrum alone. The index leaves out the defects' absorption, below the Tauc gap or under 0.25 eV in r²SCAN. A nearly gapless cell's index can be a fifth from the others'.", "check_against_measurements": {"summary": "Against measurements on chalcogenide films and glasses, this method's mean error, and its root-mean-square error in a change, were: density 3% low and 4% (32 cases, and 1 with no value); Young's modulus 14% low and 20% (32 cases); index 7% high and 11% (18 cases); dielectric constant κ 4% high and 24% (8 cases, and 2 with no value); Tauc gap 22% low and 29% (27 cases). Over amorphous materials of all sorts, they were 1% high and 2% for 50 bond lengths, and 1% high and 13% for 53 coordination numbers. Between like materials the Tauc gap did no better than predicting no change. There were too few cases to judge dielectric constant κ. No formation energy or thermal conductivity was compared.", "properties": {"density": {"bar": "met", "least_change_taken_as_resolved": "10%"}, "Young's modulus": {"bar": "missed, with an error in a change of 20%, against a bar of 13% and 44% for predicting no change", "least_change_taken_as_resolved": "22%"}, "refractive index": {"bar": "missed, with an error in a change of 11%, against a bar of 3.5% and 22% for predicting no change", "least_change_taken_as_resolved": "13%"}, "mean bond length": {"bar": "missed, with an error in a change of 2.7% among films, against a bar of 2% and 22% for predicting no change", "least_change_taken_as_resolved": "4%"}, "mean coordination number": {"bar": "missed, with an error in a change of 13% (15% among films), against a bar of 10% and 69% for predicting no change", "least_change_taken_as_resolved": "17%"}}, "failed": {"Tauc gap, between like materials": "an error in a change of 29%, against a bar of 9% and 24% for predicting no change"}}, "atoms_in_the_cell": {"As": 26, "Ge": 21, "Se": 10, "Te": 43}, "density_g_per_cm3": 5.168, "youngs_modulus_gpa": 20.955, "mean_coordination": 2.7, "mean_bond_length_angstrom": 2.584, "formation_energy_ev_per_atom": 0.032, "bulk_modulus_gpa": 16.536, "shear_modulus_gpa": 8.13, "failures": [], "structure_from_the_learned_potential": {"cubic_cell_side_angstrom": 14.646, "positions_angstrom": {"As": [[0.683, 13.178, 0.927], [11.18, 12.078, 5.556], [14.355, 3.759, 1.918], [11.63, 11.653, 1.874], [12.192, 1.754, 9.569], [4.356, 5.312, 12.636], [2.1, 5.109, 11.547], [13.681, 12.06, 11.185], [1.825, 10.73, 9.362], [9.254, 10.829, 1.781], [6.175, 12.855, 2.999], [1.602, 1.675, 4.872], [3.049, 0.993, 2.942], [1.178, 12.889, 8.349], [4.763, 11.402, 6.997], [12.212, 10.41, 4.007], [12.51, 7.798, 0.916], [6.678, 0.208, 12.342], [4.716, 7.624, 11.793], [3.058, 7.178, 3.254], [14.344, 1.761, 0.46], [13.726, 7.115, 5.295], [14.209, 2.949, 12.952], [13.274, 13.723, 12.952], [8.627, 12.569, 3.492], [5.555, 4.024, 10.841]], "Ge": [[6.581, 5.298, 3.736], [9.004, 6.724, 1.42], [9.171, 0.112, 10.846], [8.334, 4.457, 12.911], [3.161, 9.913, 5.826], [0.453, 8.383, 6.859], [12.926, 10.147, 0.353], [9.672, 9.145, 7.353], [8.169, 1.326, 4.374], [14.094, 2.249, 3.846], [9.979, 9.409, 3.703], [7.765, 1.178, 7.927], [8.275, 7.055, 10.249], [2.342, 13.869, 13.72], [5.272, 5.913, 0.57], [12.7, 1.28, 11.95], [7.487, 4.621, 7.056], [6.918, 14.131, 1.047], [6.246, 12.854, 13.668], [14.514, 4.992, 6.276], [12.531, 4.574, 13.755]], "Se": [[8.394, 9.886, 5.463], [9.489, 0.719, 6.28], [3.007, 6.997, 0.836], [5.962, 6.131, 5.829], [10.304, 7.015, 3.447], [10.758, 4.446, 12.17], [7.756, 6.895, 12.554], [8.723, 2.317, 9.742], [8.565, 4.491, 0.712], [4.156, 12.641, 0.142]], "Te": [[3.335, 13.61, 7.017], [0.795, 10.568, 0.784], [1.478, 11.217, 11.94], [9.269, 0.208, 2.139], [12.773, 0.095, 3.253], [10.105, 6.629, 6.924], [8.276, 9.571, 9.524], [4.87, 9.104, 14.018], [13.109, 13.837, 5.865], [4.435, 10.59, 9.437], [13.943, 6.738, 13.638], [5.709, 2.5, 7.09], [5.98, 1.684, 14.517], [2.131, 7.72, 11.293], [0.039, 1.748, 8.68], [8.762, 3.901, 4.294], [11.866, 10.571, 7.607], [10.348, 1.345, 13.165], [0.683, 10.808, 5.934], [2.916, 7.544, 6.932], [7.046, 13.482, 8.874], [2.054, 13.224, 3.209], [2.218, 4.196, 5.398], [13.777, 7.957, 9.054], [3.787, 9.724, 3.318], [7.087, 10.525, 12.935], [1.265, 14.645, 10.488], [12.157, 10.27, 12.457], [4.988, 14.613, 10.323], [6.742, 7.616, 2.396], [14.343, 5.191, 8.926], [0.379, 7.261, 3.085], [6.108, 6.028, 9.197], [5.821, 0.164, 4.729], [3.274, 3.895, 9.502], [11.409, 13.96, 9.235], [11.756, 4.016, 1.534], [4.864, 3.893, 2.437], [2.343, 1.745, 0.414], [12.678, 3.254, 5.774], [10.735, 13.137, 13.399], [10.552, 5.975, 9.589], [10.241, 8.083, 14.242]]}}, "structure_relaxed_by_dft": {"cubic_cell_side_angstrom": 14.632, "positions_angstrom": {"As": [[0.744, 13.218, 0.817], [11.18, 12.065, 5.503], [14.378, 3.792, 1.934], [11.654, 11.648, 1.87], [12.094, 1.751, 9.575], [4.259, 5.266, 12.572], [2.014, 5.141, 11.413], [13.791, 12.106, 11.157], [1.859, 10.706, 9.381], [9.273, 10.851, 1.766], [6.237, 12.836, 3.02], [1.535, 1.7, 4.913], [3.006, 1.098, 2.967], [1.146, 12.859, 8.305], [4.825, 11.364, 6.983], [12.232, 10.355, 3.981], [12.492, 7.803, 0.922], [6.674, 0.314, 12.361], [4.645, 7.608, 11.815], [3.003, 7.165, 3.283], [14.299, 1.803, 0.451], [13.594, 7.154, 5.269], [14.227, 2.975, 12.913], [13.35, 13.746, 12.956], [8.687, 12.605, 3.525], [5.502, 4.072, 10.712]], "Ge": [[6.579, 5.312, 3.773], [9.008, 6.671, 1.37], [9.167, 14.618, 10.947], [8.242, 4.394, 12.882], [3.203, 9.849, 5.837], [0.382, 8.366, 6.852], [12.95, 10.154, 0.338], [9.752, 9.127, 7.362], [8.136, 1.393, 4.427], [14.026, 2.238, 3.829], [9.988, 9.396, 3.684], [7.772, 1.142, 8.001], [8.306, 7.018, 10.275], [2.474, 13.887, 13.614], [5.256, 5.874, 0.571], [12.685, 1.315, 11.944], [7.462, 4.652, 7.137], [6.959, 14.118, 1.048], [6.238, 12.864, 13.611], [14.356, 5.012, 6.235], [12.52, 4.585, 13.719]], "Se": [[8.438, 9.862, 5.493], [9.477, 0.735, 6.305], [3.004, 6.988, 0.845], [5.893, 6.099, 5.865], [10.294, 7.004, 3.396], [10.7, 4.382, 12.184], [7.676, 6.85, 12.557], [8.748, 2.232, 9.846], [8.524, 4.423, 0.719], [4.199, 12.625, 0.176]], "Te": [[3.34, 13.52, 6.999], [0.841, 10.602, 0.813], [1.57, 11.246, 11.972], [9.265, 0.26, 2.197], [12.822, 0.026, 3.126], [10.078, 6.594, 6.953], [8.426, 9.557, 9.571], [4.864, 9.048, 14.073], [13.142, 13.783, 5.744], [4.478, 10.568, 9.42], [13.95, 6.75, 13.636], [5.712, 2.46, 7.151], [5.885, 1.666, 14.583], [2.07, 7.744, 11.231], [14.56, 1.733, 8.603], [8.767, 3.955, 4.348], [11.934, 10.586, 7.57], [10.393, 1.271, 13.259], [0.74, 10.767, 5.908], [2.827, 7.464, 6.912], [7.012, 13.424, 8.894], [2.092, 13.273, 3.113], [2.101, 4.225, 5.42], [13.634, 7.974, 9.043], [3.875, 9.679, 3.329], [7.043, 10.529, 12.912], [1.262, 0.003, 10.343], [12.246, 10.292, 12.372], [4.96, 14.556, 10.392], [6.748, 7.595, 2.342], [14.262, 5.222, 8.894], [0.348, 7.271, 3.07], [6.083, 6.153, 9.185], [5.83, 0.18, 4.743], [3.22, 3.976, 9.366], [11.354, 13.908, 9.247], [11.79, 4.069, 1.546], [4.866, 3.895, 2.489], [2.32, 1.774, 0.44], [12.548, 3.234, 5.739], [10.848, 13.02, 13.381], [10.548, 5.842, 9.596], [10.228, 8.084, 14.207]]}}, "run_times": ["melt and quench on a learned NEP in LAMMPS, and an anneal on PET-MAD-S 1.6, 6 runs (100 atoms): 821 to 1,142 s each on 4 vCPUs (AMD EPYC).", "r²SCAN+rVV10 relaxation in VASP, 6 runs (100 atoms): 324 to 1,337 s each on 16 vCPUs (AMD EPYC, Intel Xeon).", "r²SCAN response to a field in VASP, with no result, 2 runs: 125 to 128 s each on 16 vCPUs (AMD EPYC).", "r²SCAN+rVV10 elastic constants in VASP, 6 runs (100 atoms): 693 to 1,136 s each on 16 vCPUs (AMD EPYC, Intel Xeon).", "HSE06 levels in VASP, 4 runs (100 atoms): 170 to 245 s each on 16 vCPUs (AMD EPYC, Intel Xeon).", "r²SCAN optical spectrum in VASP, 4 runs (100 atoms): 439 to 665 s each on 16 vCPUs (AMD EPYC).", "r²SCAN response to a field in VASP, 2 runs (100 atoms): 1,407 to 1,605 s each on 16 vCPUs (Intel Xeon).", "r²SCAN+rVV10 force constants in VASP, 2 runs (100 atoms): 600 to 739 s each on 16 vCPUs (AMD EPYC)."]}